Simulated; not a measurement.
{"material": "NiAl(110) on V₂C(111) (ζ-Fe₂N structure)", "family": "metal films on conducting carbides and nitrides", "design": {"metal": "NiAl(110)", "substrate": "V2C(111)"}, "interface": "NiAl(110) on V₂C(111) (ζ-Fe₂N structure)", "metal_structure": "caesium chloride", "model": "A clean film on a clean face, at 0 K. It is strained to a common cell with at least six of its atoms to a layer, and never to a smaller one or a multiple of that, even where the two lattices match, so it usually meets the face at many different sites. The work of adhesion is the work to part them, or twice the metal's surface energy if that is less. The contact angle follows from it by the Young–Dupré equation.", "method": "r²SCAN+rVV10 with PAW at 450 eV, in the DFT code. The learned potential PET-MAD searched for the face's reconstruction and the film's placing, and DFT relaxed the lowest that it found, with the ceramic's lower half held and the film's outer layers rigid. There is no dipole correction. Each material's crystal and surface energy, and an insulator's band edges, were calculated once beforehand, and aren't among this design's timed runs.", "check_against_measurements": {"summary": "The work of adhesion was compared with published wetting, mostly read at second hand (Samsonov 1980, Xiao 1996, Nicholas 1998, Frage 2002, and others). Nearly all is of liquid drops, whose works were divided by 0.78, the median ratio of the liquids' measured tensions to the calculated surface energies. Only six pairs on these crystals were scored, too few for a verdict. Changes between Ag, Cu, Co and Ni on TiN were 0.89 J/m² off, against 1.68 for predicting none. The one change of substrate was 2.7 J/m² off, against a single doubtful angle for Co on ZrN, so the least change is supported only for a change of metal. On TiN and TiC, Ag, Cu, Co and Sn came out 0.5 to 1.2 J/m² too high. Pairs that reacted in the laboratory or were disputed were left out, though some are allowed here, such as Co on TiC. The angle was not scored, and the height is unchecked. Those six are all on the rock salt structure. Two that were found later, Cu on Mo₂C and Ag on Ti₂SnC, were missed by 0.1 and 0.2 J/m². The second was calculated to wet fully, so its value is just twice silver's surface energy. The other structures are unchecked, as are films of Sb, Bi and compounds.", "properties": {"work of adhesion": {"bar": "missed, with an error in a change of 1.30 J/m² where at most 0.45 was allowed, on 4 independent changes where 8 were needed", "least_change_taken_as_resolved": "1.5 J/m²"}}}, "warnings": ["The film is perfectly ordered, and none of its elements is let gather at a face. Its contact angle is only formal."], "caution": "Some of these results are doubtful; see the notes after them.", "work_of_adhesion_J_per_m2": 3.14, "work_to_part_J_per_m2": 3.14, "work_to_part_before_sides_relax_J_per_m2": 4.11, "work_to_part_by_PET_MAD_J_per_m2": 2.49, "given_back_as_sides_relax_J_per_m2": {"film": 0.77, "ceramic": 0.2}, "contact_angle_degrees": 55, "metal_surface_energy_J_per_m2": 2.0, "ceramic_surface_energy_mean_of_both_faces_J_per_m2": 3.33, "first_layer_above_highest_ceramic_atom_angstrom": 1.34, "first_layer_to_nearest_ceramic_atom": {"Al–V": {"least_angstrom": 2.44, "mean_angstrom": 2.64, "film_atoms": 11, "film_atoms_near_the_least": 9, "near_means_within_angstrom": 0.35}, "Al–C": {"least_angstrom": 2.08, "mean_angstrom": 2.85, "film_atoms": 11, "film_atoms_near_the_least": 3, "near_means_within_angstrom": 0.35}, "Ni–V": {"least_angstrom": 2.21, "mean_angstrom": 2.46, "film_atoms": 11, "film_atoms_near_the_least": 8, "near_means_within_angstrom": 0.35}, "Ni–C": {"least_angstrom": 1.93, "mean_angstrom": 2.77, "film_atoms": 11, "film_atoms_near_the_least": 3, "near_means_within_angstrom": 0.35}}, "in_the_top_angstrom_of_a_cell_of_the_bare_face": "3 V and 2 C", "area_angstrom2": 133.8, "film_principal_strains": [0.0675, -0.0131], "angle_as_laid_between_film_shortest_in_plane_bond_and_face_shortest_repeat_degrees": 46.1, "k_mesh": [3, 2, 1], "crystals": ["V₂C is indexed in Pbcn, with a = 4.503 Å, b = 5.727 Å, c = 4.994 Å, as DFT relaxed it. It started from the Crystallography Open Database's entry 1533881, which PET-MAD relaxed first.", "NiAl is indexed in Pm-3m, with a = 2.857 Å, as DFT relaxed it. It started from the Crystallography Open Database's entry 9008802, which PET-MAD relaxed first."], "structure_relaxed_by_PET_MAD": {"cell_angstrom": [[-9.74, 6.632, 0.0], [-10.433, -6.632, 0.0], [0.0, 0.0, 26.706]], "elements": ["V", "V", "V", "V", "V", "V", "V", "V", "V", "C", "C", "C", "C", "C", "C", "V", "V", "V", "V", "V", "V", "C", "C", "C", "C", "C", "C", "V", "V", "V", "V", "V", "V", "V", "V", "V", "V", "V", "V", "V", "V", "V", "V", "V", "V", "C", "C", "C", "C", "C", "C", "V", "V", "V", "V", "V", "V", "C", "C", "C", "C", "C", "C", "V", "V", "V", "V", "V", "V", "V", "V", "V", "V", "V", "V", "V", "V", "V", "V", "V", "V", "C", "C", "C", "C", "C", "C", "V", "V", "V", "V", "V", "V", "C", "C", "C", "C", "C", "C", "V", "V", "V", "V", "V", "V", "V", "V", "V", "Al", "Al", "Al", "Al", "Al", "Al", "Al", "Al", "Al", "Al", "Al", "Ni", "Ni", "Ni", "Ni", "Ni", "Ni", "Ni", "Ni", "Ni", "Ni", "Ni", "Al", "Al", "Al", "Al", "Al", "Al", "Al", "Al", "Al", "Al", "Al", "Ni", "Ni", "Ni", "Ni", "Ni", "Ni", "Ni", "Ni", "Ni", "Ni", "Ni", "Al", "Al", "Al", "Al", "Al", "Al", "Al", "Al", "Al", "Al", "Al", "Ni", "Ni", "Ni", "Ni", "Ni", "Ni", "Ni", "Ni", "Ni", "Ni", "Ni", "Al", "Al", "Al", "Al", "Al", "Al", "Al", "Al", "Al", "Al", "Al", "Ni", "Ni", "Ni", "Ni", "Ni", "Ni", "Ni", "Ni", "Ni", "Ni", "Ni"], "positions_angstrom": [[-10.901, 0.775, 5.5], [-4.177, 0.775, 5.5], [-17.626, 0.775, 5.5], [-8.181, 0.414, 6.039], [-1.457, 0.414, 6.039], [-14.906, 0.414, 6.039], [-6.08, -1.429, 6.28], [-9.096, 5.203, 6.28], [-12.804, -1.429, 6.28], [-11.047, 5.074, 6.149], [-14.756, -1.559, 6.149], [-8.032, -1.559, 6.149], [-9.519, 1.931, 6.113], [-13.228, -4.701, 6.113], [-16.243, 1.931, 6.113], [-3.232, -1.666, 6.545], [-16.68, -1.666, 6.545], [-9.956, -1.666, 6.545], [-10.938, 3.2, 6.836], [-14.647, -3.432, 6.836], [-7.922, -3.432, 6.836], [-12.923, 3.021, 6.844], [-6.199, 3.021, 6.844], [-9.908, -3.612, 6.844], [-4.649, -0.273, 6.992], [-18.098, -0.273, 6.992], [-11.374, -0.273, 6.992], [-8.149, 2.971, 7.198], [-11.858, -3.661, 7.198], [-14.874, 2.971, 7.198], [-12.818, 1.109, 7.429], [-6.093, 1.109, 7.429], [-9.802, -5.524, 7.429], [-9.98, 0.838, 7.928], [-3.256, 0.838, 7.928], [-16.705, 0.838, 7.928], [-10.943, 5.711, 8.219], [-14.652, -0.921, 8.219], [-7.927, -0.921, 8.219], [-5.074, -1.198, 8.692], [-8.09, 5.434, 8.692], [-11.799, -1.198, 8.692], [-12.738, 3.531, 8.929], [-6.013, 3.531, 8.929], [-9.722, -3.101, 8.929], [-14.723, 3.458, 9.151], [-7.998, 3.458, 9.151], [-11.707, -3.174, 9.151], [-13.215, 0.142, 9.151], [-6.491, 0.142, 9.151], [-19.939, 0.142, 9.151], [-9.983, 3.301, 9.323], [-13.692, -3.331, 9.323], [-6.968, -3.331, 9.323], [-7.877, 1.541, 9.697], [-11.598, -5.104, 9.693], [-14.6, 1.535, 9.73], [-11.374, 4.669, 9.884], [-15.059, -1.964, 9.898], [-8.322, -1.93, 9.836], [-9.858, 1.376, 9.888], [-3.141, 1.371, 9.916], [-16.575, 1.365, 9.896], [-11.836, 1.261, 10.14], [-5.113, 1.279, 10.159], [-8.815, -5.361, 10.109], [-3.035, -0.606, 10.37], [-16.476, -0.615, 10.347], [-9.741, -0.6, 10.311], [-9.949, 5.745, 10.799], [-13.637, -0.879, 10.842], [-6.928, -0.843, 10.83], [-4.936, -2.583, 11.085], [-7.899, 4.007, 11.098], [-11.59, -2.617, 11.089], [-11.812, 3.702, 11.593], [-15.493, -2.91, 11.621], [-8.728, -2.915, 11.484], [-9.719, 1.835, 11.855], [-3.018, 1.823, 11.908], [-16.484, 1.795, 11.879], [-3.523, -1.534, 12.031], [-16.935, -1.514, 12.014], [-10.167, -1.542, 11.96], [-11.698, 1.743, 12.133], [-4.975, 1.775, 12.169], [-8.72, -4.826, 12.156], [-13.678, 1.579, 12.369], [-6.924, 1.65, 12.447], [-10.667, -5.104, 12.218], [-4.911, -0.153, 12.757], [-18.367, -0.154, 12.609], [-11.571, -0.216, 12.579], [-8.398, 2.993, 12.803], [-11.976, -3.697, 12.76], [-15.177, 2.944, 12.771], [-9.897, 6.282, 12.796], [-13.531, -0.326, 12.944], [-6.879, -0.281, 12.895], [-2.11, -0.426, 12.909], [-15.509, -0.498, 13.004], [-8.838, -0.393, 12.918], [-9.8, 4.339, 13.147], [-13.348, -2.288, 13.152], [-6.833, -2.283, 13.094], [-13.708, 3.956, 13.534], [-7.047, 4.197, 13.621], [-10.216, -2.804, 13.42], [-23.75, 3.015, 15.275], [-26.321, 2.414, 15.155], [-20.369, -0.007, 14.89], [-19.306, -4.417, 14.795], [-22.997, -0.989, 15.33], [-21.959, -4.712, 14.229], [-25.706, -1.576, 15.278], [-25.215, -5.63, 15.178], [-28.62, -2.046, 15.202], [-17.358, 0.256, 15.055], [-21.361, 4.384, 15.352], [-12.844, -0.2, 14.872], [-15.517, -1.807, 15.102], [-19.125, 2.134, 15.147], [-18.833, -1.768, 15.331], [-21.735, 2.08, 14.509], [-21.277, -2.622, 15.255], [-24.639, 0.71, 15.229], [-23.772, -3.72, 15.47], [-27.363, 0.175, 14.885], [-26.859, -3.869, 15.197], [-30.38, -0.156, 15.016], [-14.222, -1.216, 17.094], [-17.072, -1.819, 17.086], [-20.587, 1.817, 17.054], [-19.868, -2.508, 17.255], [-23.302, 1.117, 17.199], [-22.609, -3.002, 17.3], [-26.139, 0.553, 17.16], [-25.465, -3.637, 17.214], [-28.911, 0.056, 17.065], [-17.813, 2.434, 17.162], [-31.69, -0.44, 17.176], [-22.332, 3.452, 17.292], [-25.095, 2.989, 17.214], [-18.851, 0.063, 17.121], [-18.119, -4.256, 17.122], [-21.502, -0.67, 17.201], [-20.904, -4.795, 16.959], [-24.385, -1.214, 17.276], [-23.732, -5.489, 17.238], [-27.206, -1.796, 17.197], [-16.09, 0.611, 17.19], [-30.042, -2.351, 17.158], [-23.703, 3.314, 19.186], [-26.485, 2.711, 19.186], [-20.224, -0.304, 19.186], [-19.528, -4.524, 19.186], [-23.007, -0.907, 19.186], [-22.31, -5.127, 19.186], [-25.789, -1.51, 19.186], [-25.093, -5.73, 19.186], [-28.572, -2.112, 19.186], [-17.442, 0.299, 19.186], [-20.921, 3.917, 19.186], [-12.92, -0.907, 19.186], [-15.702, -1.51, 19.186], [-19.181, 2.108, 19.186], [-18.485, -2.112, 19.186], [-21.964, 1.505, 19.186], [-21.267, -2.715, 19.186], [-24.746, 0.902, 19.186], [-24.05, -3.318, 19.186], [-27.528, 0.299, 19.186], [-26.832, -3.921, 19.186], [-30.311, -0.304, 19.186], [-14.311, -1.208, 21.206], [-17.094, -1.811, 21.206], [-20.572, 1.807, 21.206], [-19.876, -2.414, 21.206], [-23.355, 1.204, 21.206], [-22.658, -3.017, 21.206], [-26.137, 0.601, 21.206], [-25.441, -3.62, 21.206], [-28.92, -0.002, 21.206], [-17.79, 2.41, 21.206], [-31.702, -0.605, 21.206], [-22.312, 3.615, 21.206], [-25.094, 3.012, 21.206], [-18.833, -0.002, 21.206], [-18.137, -4.223, 21.206], [-21.616, -0.605, 21.206], [-20.919, -4.826, 21.206], [-24.398, -1.208, 21.206], [-23.702, -5.429, 21.206], [-27.18, -1.811, 21.206], [-16.051, 0.601, 21.206], [-29.963, -2.414, 21.206]]}, "structure_relaxed_by_DFT": {"cell_angstrom": [[-9.74, 6.632, 0.0], [-10.433, -6.632, 0.0], [0.0, 0.0, 26.706]], "elements": ["V", "V", "V", "V", "V", "V", "V", "V", "V", "C", "C", "C", "C", "C", "C", "V", "V", "V", "V", "V", "V", "C", "C", "C", "C", "C", "C", "V", "V", "V", "V", "V", "V", "V", "V", "V", "V", "V", "V", "V", "V", "V", "V", "V", "V", "C", "C", "C", "C", "C", "C", "V", "V", "V", "V", "V", "V", "C", "C", "C", "C", "C", "C", "V", "V", "V", "V", "V", "V", "V", "V", "V", "V", "V", "V", "V", "V", "V", "V", "V", "V", "C", "C", "C", "C", "C", "C", "V", "V", "V", "V", "V", "V", "C", "C", "C", "C", "C", "C", "V", "V", "V", "V", "V", "V", "V", "V", "V", "Al", "Al", "Al", "Al", "Al", "Al", "Al", "Al", "Al", "Al", "Al", "Ni", "Ni", "Ni", "Ni", "Ni", "Ni", "Ni", "Ni", "Ni", "Ni", "Ni", "Al", "Al", "Al", "Al", "Al", "Al", "Al", "Al", "Al", "Al", "Al", "Ni", "Ni", "Ni", "Ni", "Ni", "Ni", "Ni", "Ni", "Ni", "Ni", "Ni", "Al", "Al", "Al", "Al", "Al", "Al", "Al", "Al", "Al", "Al", "Al", "Ni", "Ni", "Ni", "Ni", "Ni", "Ni", "Ni", "Ni", "Ni", "Ni", "Ni", "Al", "Al", "Al", "Al", "Al", "Al", "Al", "Al", "Al", "Al", "Al", "Ni", "Ni", "Ni", "Ni", "Ni", "Ni", "Ni", "Ni", "Ni", "Ni", "Ni"], "positions_angstrom": [[-10.901, 0.775, 5.5], [-4.177, 0.775, 5.5], [-17.626, 0.775, 5.5], [-8.181, 0.414, 6.039], [-1.457, 0.414, 6.039], [-14.906, 0.414, 6.039], [-6.08, -1.429, 6.28], [-9.096, 5.203, 6.28], [-12.804, -1.429, 6.28], [-11.047, 5.074, 6.149], [-14.756, -1.559, 6.149], [-8.032, -1.559, 6.149], [-9.519, 1.931, 6.113], [-13.228, -4.701, 6.113], [-16.243, 1.931, 6.113], [-3.232, -1.666, 6.545], [-16.68, -1.666, 6.545], [-9.956, -1.666, 6.545], [-10.938, 3.2, 6.836], [-14.647, -3.432, 6.836], [-7.922, -3.432, 6.836], [-12.923, 3.021, 6.844], [-6.199, 3.021, 6.844], [-9.908, -3.612, 6.844], [-4.649, -0.273, 6.992], [-18.098, -0.273, 6.992], [-11.374, -0.273, 6.992], [-8.149, 2.971, 7.198], [-11.858, -3.661, 7.198], [-14.874, 2.971, 7.198], [-12.818, 1.109, 7.429], [-6.093, 1.109, 7.429], [-9.802, -5.524, 7.429], [-9.98, 0.838, 7.928], [-3.256, 0.838, 7.928], [-16.705, 0.838, 7.928], [-10.943, 5.711, 8.219], [-14.652, -0.921, 8.219], [-7.927, -0.921, 8.219], [-5.074, -1.198, 8.692], [-8.09, 5.434, 8.692], [-11.799, -1.198, 8.692], [-12.738, 3.531, 8.929], [-6.013, 3.531, 8.929], [-9.722, -3.101, 8.929], [-14.723, 3.458, 9.151], [-7.998, 3.458, 9.151], [-11.707, -3.174, 9.151], [-13.215, 0.142, 9.151], [-6.491, 0.142, 9.151], [-19.939, 0.142, 9.151], [-9.983, 3.301, 9.323], [-13.692, -3.331, 9.323], [-6.968, -3.331, 9.323], [-7.868, 1.547, 9.698], [-11.605, -5.115, 9.674], [-14.61, 1.53, 9.726], [-11.381, 4.679, 9.879], [-15.058, -1.959, 9.898], [-8.322, -1.915, 9.816], [-9.849, 1.389, 9.87], [-3.143, 1.379, 9.902], [-16.585, 1.385, 9.915], [-11.832, 1.277, 10.093], [-5.125, 1.304, 10.104], [-8.836, -5.338, 10.102], [-3.057, -0.603, 10.349], [-16.47, -0.594, 10.332], [-9.753, -0.591, 10.265], [-9.945, 5.738, 10.769], [-13.611, -0.895, 10.811], [-6.919, -0.853, 10.809], [-4.929, -2.615, 11.088], [-7.892, 4.024, 11.087], [-11.576, -2.648, 11.068], [-11.842, 3.691, 11.563], [-15.481, -2.91, 11.636], [-8.733, -2.896, 11.445], [-9.716, 1.843, 11.816], [-3.021, 1.837, 11.878], [-16.512, 1.818, 11.909], [-3.556, -1.542, 12.03], [-16.943, -1.525, 12.005], [-10.161, -1.546, 11.934], [-11.696, 1.725, 12.087], [-4.981, 1.773, 12.13], [-8.755, -4.755, 12.251], [-13.678, 1.578, 12.333], [-6.945, 1.665, 12.339], [-10.696, -5.107, 12.185], [-4.904, -0.097, 12.785], [-18.367, -0.129, 12.54], [-11.54, -0.218, 12.56], [-8.396, 3.002, 12.797], [-11.974, -3.695, 12.769], [-15.205, 2.92, 12.86], [-9.895, 6.29, 12.761], [-13.5, -0.316, 12.891], [-6.868, -0.234, 12.847], [-2.124, -0.428, 12.84], [-15.472, -0.53, 12.915], [-8.836, -0.386, 12.868], [-9.812, 4.344, 13.058], [-13.332, -2.278, 13.089], [-6.816, -2.231, 13.027], [-13.73, 3.941, 13.556], [-7.066, 4.235, 13.643], [-10.134, -2.846, 13.401], [-23.706, 3.059, 15.227], [-26.205, 2.388, 14.967], [-20.375, 0.021, 14.825], [-19.276, -4.445, 14.72], [-22.947, -0.966, 15.262], [-21.904, -4.698, 14.146], [-25.684, -1.5, 15.237], [-25.169, -5.596, 15.054], [-28.556, -2.007, 15.145], [-17.291, 0.22, 14.96], [-21.339, 4.411, 15.256], [-12.82, -0.178, 14.799], [-15.392, -1.704, 15.005], [-18.992, 2.092, 14.903], [-18.883, -1.709, 15.266], [-21.76, 2.061, 14.49], [-21.275, -2.599, 15.152], [-24.558, 0.715, 15.136], [-23.655, -3.767, 15.417], [-27.334, 0.202, 14.781], [-26.748, -3.825, 14.946], [-30.355, -0.179, 14.913], [-14.164, -1.191, 17.0], [-17.032, -1.786, 16.932], [-20.494, 1.868, 16.901], [-19.84, -2.53, 17.156], [-23.217, 1.158, 17.076], [-22.559, -2.936, 17.21], [-26.097, 0.618, 17.047], [-25.419, -3.588, 17.07], [-28.876, 0.113, 16.959], [-17.741, 2.472, 16.987], [-31.631, -0.422, 17.08], [-22.257, 3.463, 17.183], [-25.059, 3.054, 17.111], [-18.782, 0.108, 17.031], [-18.049, -4.168, 16.939], [-21.41, -0.651, 17.087], [-20.92, -4.774, 16.743], [-24.342, -1.125, 17.18], [-23.69, -5.488, 17.135], [-27.175, -1.74, 17.116], [-16.034, 0.646, 17.06], [-29.995, -2.346, 17.04], [-23.652, 3.359, 19.061], [-26.434, 2.756, 19.061], [-20.173, -0.259, 19.061], [-19.476, -4.479, 19.061], [-22.955, -0.862, 19.061], [-22.259, -5.082, 19.061], [-25.738, -1.464, 19.061], [-25.041, -5.685, 19.061], [-28.52, -2.068, 19.061], [-17.39, 0.344, 19.061], [-20.869, 3.962, 19.061], [-12.869, -0.862, 19.061], [-15.651, -1.464, 19.061], [-19.13, 2.153, 19.061], [-18.434, -2.067, 19.061], [-21.912, 1.55, 19.061], [-21.216, -2.67, 19.061], [-24.695, 0.947, 19.061], [-23.998, -3.273, 19.061], [-27.477, 0.344, 19.061], [-26.781, -3.876, 19.061], [-30.26, -0.259, 19.061], [-14.26, -1.163, 21.082], [-17.042, -1.766, 21.082], [-20.521, 1.852, 21.082], [-19.825, -2.369, 21.082], [-23.303, 1.249, 21.082], [-22.607, -2.972, 21.082], [-26.086, 0.646, 21.082], [-25.39, -3.575, 21.082], [-28.868, 0.043, 21.082], [-17.739, 2.455, 21.082], [-31.651, -0.56, 21.082], [-22.26, 3.66, 21.082], [-25.043, 3.057, 21.082], [-18.782, 0.043, 21.082], [-18.085, -4.178, 21.082], [-21.564, -0.56, 21.082], [-20.868, -4.781, 21.082], [-24.346, -1.163, 21.082], [-23.65, -5.384, 21.082], [-27.129, -1.766, 21.082], [-15.999, 0.646, 21.082], [-29.911, -2.369, 21.082]]}, "notes_on_the_results": {"known_limit": "The work to part is the strained film's, while the metal's surface energy is the unstrained one. The contact angle, the cap on the work of adhesion and any interface energy therefore mix the two, and may be biased where the strain changes the film's area by over 5%, as it does in this cell. The size of that bias wasn't calculated. "}, "run_times": ["search of a film's placings with PET-MAD (196 atoms): 258 s on 16 vCPUs (AMD EPYC).", "r²SCAN+rVV10 relaxation of a slab, 5 runs (88 to 196 atoms): 89 to 1,859 s each on 16 vCPUs (AMD EPYC, Intel Xeon)."]}